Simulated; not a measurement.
{"material": "amorphous SiO₂/largely crystalline HfO₂ with an oxide layer of 75% W and 25% Rb", "family": "dipole layers between amorphous silica and largely crystalline hafnia", "design": {"dopant": "W", "codopant": "Rb", "share": 25}, "added_cations_1e14_per_cm2": {"Rb": 1.81, "W": 5.44}, "method": "Learned potentials made this structure. NEP89 quenched the two films, and PET-MAD relaxed them, and then, with every mass set to 25 u, melted the middle of the stack at 5000 K, held it at 3200 K for 4.5 ps, cooled it to 1400 K in 9 ps and then to 100 K, and relaxed it. r²SCAN at 500 eV (PAW, Γ point, dipole correction) then relaxed it for up to 12 steps, towards 0.12 eV/Å. Atoms tagged 0 stayed where the potentials put them, and those tagged 2 moved as one body. The undoped stacks' and crystalline oxides' values were calculated beforehand in the DFT code, with the same PAW files. A threshold shift is the vacuum step of a blank, which is the same stack with a layer of HfO₂, less this stack's.", "check_against_measurements": "This method missed its check: for six elements, differences between mean shifts were 0.32 V off, where 0.25 was allowed and predicting no change gives 0.44. That supports a large change's direction, and not its size. The other quantities are unchecked. No measured shift was compared for Rb. No measured shift was compared for W.", "limits": "There is no silicon channel, gate metal or fixed charge, and the layer was put at the interface by hand. The potentials have no explicit long-range electrostatics. PET-MAD's energies favour large dipoles more than r²SCAN's do, so it probably exaggerates differences between layers. The slab's free faces can set its gap. The melt's height is fixed by an assumed volume for each oxide, which the added thickness mostly repeats.", "note": "This is one small glass. Its step scatters from glass to glass by 0.6 to 1.2 V, depending on the layer, so only the mean of many is a prediction. A state's shares are as the DFT code divides it among the atoms, and another division would give other shares.", "zero_of_the_shifts": "The blank only adds HfO₂ to HfO₂, which should shift nothing, yet its vacuum step lies 0.26 ± 0.05 V from that of the stack with no layer, for an unknown cause. So the zero of these shifts is unsure by about that much, and those from the blank were mostly more negative than the measured ones.", "threshold_shift_of_all_cells_V": {"mean": -0.943, "standard_error": 0.091, "cells": 125, "mean_from_the_stack_with_no_layer": -0.665}, "r2SCAN": {"vacuum_step_hafnia_less_silica_eV": -1.782, "slab_gap_eV": 2.295, "highest_filled_state_shares": {"O": 0.95, "Si": 0.04, "Hf": 0.0, "W": 0.0, "Rb": 0.0}, "lowest_empty_state_shares": {"O": 0.38, "Si": 0.02, "Hf": 0.02, "W": 0.59, "Rb": 0.0}, "threshold_shift_V": -0.124, "largest_force_left_eV_per_angstrom": 0.115, "dopants": {"Rb": {"effective_coordination_number": 8.53, "oxygen_bond_angstrom": 3.096, "share_of_its_oxygens_on_Si": 0.63, "share_of_its_oxygens_on_Hf": 0.21}, "W": {"effective_coordination_number": 4.2, "oxygen_bond_angstrom": 1.816, "share_of_its_oxygens_on_Si": 0.28, "share_of_its_oxygens_on_Hf": 0.4}}, "Si_O_Si_bridges": 44, "oxygens_on_one_Si": 9, "O_O_bonds": 0}, "structure_from_the_learned_potentials": {"cell_angstrom": [10.5, 10.5, 31.0], "elements": "O O O O O Si O Si O O O O Si O Si O Si O Si O O O O Si O Si Si Si O Si O O O Si O Si Si O Si Si O O Si O O Si O Si O O O O O O O Si Si O O O O Si O O O O O O Si O O Si O Hf O O O O Hf Hf O O Hf O O Hf O O Hf O Hf O O O O O Hf O Hf O O O O O O O Hf O O O Hf Hf Hf O O Hf O Hf Hf O O O Hf Hf Hf O O O O O O Hf Hf Hf O O Hf O O O O O O Hf O O O W O W Rb O Rb O O O W O O O O O O O W W O O O O W", "tags": "000101110101011001100000000101101110000000101101110011000101111110111101122221211211221121212222121122221221211221121212221111222112111211111212111111111111111111111111111", "positions_angstrom": [[1.98, 3.914, 8.229], [7.871, 2.614, 8.346], [5.545, 5.747, 6.851], [5.035, 8.073, 10.683], [4.013, 0.08, 6.27], [1.603, 1.757, 12.259], [2.964, 2.598, 12.464], [1.281, 6.325, 11.277], [9.98, 6.447, 5.469], [9.072, 10.17, 14.848], [4.756, 4.007, 8.618], [2.886, 2.553, 19.484], [0.583, 4.335, 8.958], [4.947, 2.106, 10.656], [3.515, 8.324, 11.222], [0.914, 9.46, 9.208], [7.845, 2.907, 6.732], [0.336, 2.599, 12.802], [2.011, 0.046, 9.785], [8.814, 4.104, 6.21], [8.344, 1.584, 5.896], [6.611, 7.559, 8.528], [1.002, 4.284, 5.815], [5.262, 9.753, 6.887], [1.362, 9.98, 6.694], [8.335, 0.04, 6.418], [10.143, 5.045, 6.309], [9.504, 9.172, 13.635], [5.351, 8.254, 6.263], [6.921, 1.875, 13.525], [9.085, 9.803, 12.187], [2.798, 0.661, 8.522], [1.655, 5.964, 12.87], [7.916, 0.103, 11.332], [8.902, 7.634, 13.803], [9.176, 7.733, 6.107], [5.084, 4.227, 7.049], [10.095, 8.07, 7.404], [2.203, 3.553, 6.641], [0.196, 9.522, 7.759], [6.27, 3.27, 6.481], [4.989, 9.603, 8.474], [8.029, 0.395, 15.908], [9.394, 0.018, 7.674], [8.526, 1.376, 10.557], [5.475, 3.564, 10.013], [2.123, 1.965, 6.336], [4.495, 2.893, 12.048], [1.565, 4.926, 18.491], [6.901, 0.594, 12.518], [6.756, 10.362, 6.758], [8.835, 9.25, 5.49], [2.531, 7.178, 10.686], [7.719, 4.876, 15.766], [10.26, 2.956, 9.131], [2.582, 0.539, 6.923], [6.294, 7.138, 6.98], [3.072, 9.77, 10.704], [7.734, 7.048, 6.299], [5.495, 2.633, 13.304], [9.216, 3.888, 11.066], [9.493, 3.5, 12.567], [8.193, 2.814, 13.197], [4.765, 4.365, 11.329], [1.397, 1.192, 10.764], [10.331, 5.324, 7.912], [7.054, 3.735, 10.198], [1.074, 5.07, 10.311], [8.612, 2.876, 9.809], [7.194, 1.516, 15.074], [3.7, 4.014, 6.232], [5.965, 8.751, 9.496], [7.42, 2.342, 19.743], [1.78, 7.343, 24.004], [5.278, 0.66, 25.531], [0.03, 0.973, 23.705], [5.277, 3.467, 25.469], [2.045, 4.742, 21.25], [8.781, 2.092, 23.998], [6.539, 8.743, 17.863], [1.868, 7.72, 18.117], [1.778, 0.66, 25.526], [3.648, 3.47, 21.34], [8.634, 10.221, 21.334], [5.282, 8.72, 25.477], [5.281, 7.344, 24.008], [6.895, 7.646, 19.824], [1.92, 9.985, 21.298], [3.531, 10.008, 25.103], [1.65, 7.538, 21.855], [0.032, 10.01, 25.101], [10.209, 5.302, 20.735], [3.53, 0.974, 23.711], [8.781, 5.907, 25.528], [5.276, 5.906, 25.531], [7.034, 8.752, 23.526], [1.575, 1.0, 20.01], [0.03, 6.226, 23.709], [8.693, 0.928, 19.312], [5.363, 7.52, 21.901], [1.779, 5.906, 25.524], [3.53, 6.227, 23.708], [1.776, 3.467, 25.464], [7.03, 6.228, 23.716], [4.345, 4.447, 19.422], [3.524, 3.496, 23.514], [0.028, 4.756, 25.093], [5.082, 9.911, 21.049], [0.03, 8.747, 23.523], [1.737, 0.425, 13.236], [0.148, 3.503, 21.406], [3.526, 4.757, 25.095], [5.279, 2.092, 24.002], [8.824, 2.703, 21.936], [3.799, 5.27, 16.888], [7.031, 10.01, 25.107], [5.244, 2.231, 21.851], [1.779, 2.092, 23.995], [6.905, 9.124, 21.298], [1.783, 8.718, 25.472], [8.779, 3.468, 25.467], [0.025, 3.498, 23.51], [1.556, 6.396, 20.166], [5.418, 6.096, 20.293], [10.394, 9.063, 21.327], [10.49, 2.325, 19.775], [7.028, 3.501, 23.516], [7.03, 0.977, 23.717], [8.782, 8.719, 25.48], [2.672, 2.835, 16.86], [4.492, 8.697, 17.726], [7.028, 4.757, 25.1], [6.935, 3.323, 21.379], [3.588, 8.717, 21.452], [8.743, 7.654, 21.824], [8.785, 0.661, 25.528], [8.747, 6.483, 20.117], [1.794, 2.2, 21.812], [5.138, 4.768, 21.733], [10.387, 7.037, 11.656], [6.141, 5.818, 18.227], [3.539, 8.75, 23.521], [10.428, 7.668, 19.846], [8.781, 7.346, 24.009], [8.777, 0.98, 17.243], [7.125, 9.583, 10.293], [3.332, 8.448, 12.857], [2.581, 9.583, 14.164], [7.208, 10.029, 19.195], [4.323, 6.434, 15.588], [10.23, 3.474, 16.273], [7.34, 5.178, 20.691], [7.095, 6.055, 11.973], [3.206, 7.9, 15.474], [4.0, 10.438, 14.53], [1.832, 9.796, 15.942], [2.999, 3.946, 18.142], [10.48, 10.324, 19.654], [8.146, 7.639, 17.233], [6.869, 9.882, 16.37], [0.588, 8.661, 13.766], [4.461, 5.66, 14.079], [2.551, 10.412, 18.511], [8.867, 5.317, 18.302], [0.007, 6.537, 13.676], [2.734, 9.033, 17.398], [9.666, 4.882, 13.446], [3.554, 7.125, 20.103], [5.943, 7.042, 15.977], [0.577, 6.334, 15.298], [7.599, 5.89, 17.168]]}, "structure_after_r2SCAN": {"cell_angstrom": [10.5, 10.5, 31.0], "elements": "O O O O O Si O Si O O O O Si O Si O Si O Si O O O O Si O Si Si Si O Si O O O Si O Si Si O Si Si O O Si O O Si O Si O O O O O O O Si Si O O O O Si O O O O O O Si O O Si O Hf O O O O Hf Hf O O Hf O O Hf O O Hf O Hf O O O O O Hf O Hf O O O O O O O Hf O O O Hf Hf Hf O O Hf O Hf Hf O O O Hf Hf Hf O O O O O O Hf Hf Hf O O Hf O O O O O O Hf O O O W O W Rb O Rb O O O W O O O O O O O W W O O O O W", "tags": "000101110101011001100000000101101110000000101101110011000101111110111101122221211211221121212222121122221221211221121212221111222112111211111212111111111111111111111111111", "positions_angstrom": [[1.98, 3.914, 8.229], [7.871, 2.614, 8.346], [5.545, 5.747, 6.851], [4.999, 8.034, 10.643], [4.013, 0.08, 6.27], [1.594, 1.722, 12.254], [2.927, 2.603, 12.444], [1.21, 6.318, 11.243], [9.98, 6.447, 5.469], [9.03, 10.088, 14.701], [4.756, 4.007, 8.618], [2.326, 2.103, 19.064], [0.583, 4.335, 8.958], [4.895, 2.081, 10.618], [3.485, 8.311, 11.178], [0.914, 9.46, 9.208], [7.845, 2.907, 6.732], [0.306, 2.512, 12.824], [2.006, 0.046, 9.777], [8.814, 4.104, 6.21], [8.344, 1.584, 5.896], [6.611, 7.559, 8.528], [1.002, 4.284, 5.815], [5.262, 9.753, 6.887], [1.362, 9.98, 6.694], [8.335, 0.04, 6.418], [10.143, 5.045, 6.309], [9.464, 9.091, 13.494], [5.351, 8.254, 6.263], [6.848, 1.743, 13.476], [9.072, 9.745, 12.063], [2.798, 0.661, 8.522], [1.563, 5.952, 12.843], [7.897, 0.063, 11.252], [8.834, 7.575, 13.706], [9.176, 7.733, 6.107], [5.084, 4.227, 7.049], [10.095, 8.07, 7.404], [2.203, 3.553, 6.641], [0.196, 9.522, 7.759], [6.27, 3.27, 6.481], [4.989, 9.603, 8.474], [7.833, 0.054, 15.741], [9.394, 0.018, 7.674], [8.524, 1.339, 10.515], [5.46, 3.53, 10.0], [2.123, 1.965, 6.336], [4.458, 2.871, 12.01], [1.024, 4.455, 18.081], [6.849, 0.514, 12.417], [6.756, 10.362, 6.758], [8.835, 9.25, 5.49], [2.445, 7.201, 10.668], [7.204, 4.415, 15.342], [10.26, 2.956, 9.131], [2.582, 0.539, 6.923], [6.294, 7.138, 6.98], [3.071, 9.773, 10.692], [7.734, 7.048, 6.299], [5.464, 2.558, 13.248], [9.181, 3.812, 11.101], [9.442, 3.381, 12.588], [8.202, 2.615, 13.258], [4.754, 4.338, 11.309], [1.378, 1.179, 10.758], [10.331, 5.324, 7.912], [7.036, 3.683, 10.21], [1.077, 5.023, 10.326], [8.614, 2.848, 9.8], [6.974, 1.227, 15.0], [3.7, 4.014, 6.232], [5.941, 8.729, 9.476], [6.774, 1.921, 19.354], [1.218, 6.875, 23.599], [4.716, 0.192, 25.127], [-0.532, 0.505, 23.301], [4.715, 2.999, 25.065], [1.469, 4.285, 20.861], [8.219, 1.624, 23.594], [6.218, 8.293, 17.509], [1.454, 7.265, 17.78], [1.216, 0.192, 25.122], [3.097, 3.03, 20.948], [8.106, 9.786, 21.034], [4.719, 8.252, 25.073], [4.719, 6.876, 23.604], [6.261, 7.189, 19.429], [1.368, 9.547, 21.035], [2.969, 9.54, 24.698], [1.087, 7.075, 21.455], [-0.53, 9.542, 24.697], [9.646, 4.885, 20.285], [2.967, 0.506, 23.307], [8.218, 5.439, 25.124], [4.713, 5.438, 25.127], [6.472, 8.284, 23.122], [1.053, 0.547, 19.715], [-0.532, 5.758, 23.305], [8.182, 0.57, 19.169], [4.807, 7.069, 21.52], [1.216, 5.438, 25.12], [2.967, 5.759, 23.304], [1.214, 2.999, 25.06], [6.467, 5.76, 23.312], [3.757, 4.021, 19.085], [2.961, 3.028, 23.11], [-0.535, 4.288, 24.689], [4.564, 9.474, 20.715], [-0.533, 8.279, 23.119], [1.782, 0.387, 13.219], [-0.403, 3.112, 21.008], [2.964, 4.289, 24.691], [4.716, 1.624, 23.598], [8.268, 2.214, 21.495], [3.304, 4.919, 16.567], [6.469, 9.542, 24.703], [4.676, 1.8, 21.446], [1.216, 1.624, 23.591], [6.372, 8.655, 20.925], [1.221, 8.25, 25.068], [8.216, 3.0, 25.063], [-0.537, 3.03, 23.106], [1.01, 5.95, 19.767], [4.876, 5.638, 19.916], [9.864, 8.589, 20.958], [9.981, 1.9, 19.416], [6.466, 3.033, 23.112], [6.468, 0.509, 23.313], [8.219, 8.251, 25.076], [2.188, 2.454, 16.413], [4.162, 8.254, 17.478], [6.466, 4.289, 24.696], [6.374, 2.923, 20.982], [3.053, 8.292, 21.055], [8.171, 7.196, 21.361], [8.222, 0.193, 25.124], [8.198, 6.084, 19.584], [1.248, 1.769, 21.43], [4.599, 4.329, 21.367], [10.268, 6.941, 11.582], [5.666, 5.021, 17.885], [2.976, 8.282, 23.117], [9.915, 7.234, 19.432], [8.219, 6.878, 23.604], [8.436, 0.609, 17.133], [7.115, 9.545, 10.236], [3.354, 8.42, 12.81], [2.474, 9.446, 14.111], [6.776, 9.572, 18.881], [3.993, 6.114, 15.394], [9.797, 2.927, 16.026], [6.824, 4.781, 20.318], [7.06, 6.022, 11.9], [2.936, 7.612, 15.255], [3.85, 10.193, 14.773], [1.546, 9.514, 15.836], [2.476, 3.504, 17.754], [9.977, 9.884, 19.355], [7.776, 6.939, 17.375], [6.831, 9.324, 16.002], [0.541, 8.595, 13.595], [4.204, 5.377, 13.884], [2.224, 9.853, 18.458], [8.358, 4.527, 17.926], [-0.099, 6.437, 13.622], [2.393, 8.598, 17.209], [9.591, 4.764, 13.475], [3.016, 6.68, 19.744], [5.644, 6.663, 15.877], [0.415, 6.336, 15.258], [7.113, 5.236, 16.869]]}, "run_times": ["melt and quench of 2 cells with the learned potential PET-MAD, 64 runs (171 atoms): 2,789 to 5,677 s each on 4 vCPUs (AMD EPYC, Intel Xeon).", "r²SCAN relaxation, 128 runs (171 atoms): 146 to 1,477 s each on 16 vCPUs (AMD EPYC, Intel Xeon).", "HSE06 single point, 4 runs (171 atoms): 483 to 1,180 s each on 16 vCPUs (AMD EPYC, Intel Xeon)."]}